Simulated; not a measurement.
{"formula": "CaPt2Zn3", "space_group": "Cmcm", "property": "plasma frequency and Fermi velocity", "method": {"name": "r²SCAN", "program": "The DFT code and BoltzTraP2 26.3.1", "known_error": "In our tests on 28 metals, its plasma frequencies missed the measured ones by 13% in the median and were mostly too high, most of all in the magnets Fe and FeSn, at 1.7 and 2.6 times the measured."}, "notes": ["BoltzTraP2 interpolated the bands from 2915 irreducible k-points. The sums over the Fermi surface are at 300 K, without spin–orbit coupling. The plasma frequency is Drude's, unscreened. All electrons are taken to have one mean free path λ, which isn't calculated. Correlations that make electrons heavier are left out."], "values": {"plasma_frequency_eV": 3.77, "rms_fermi_velocity_1e5_m_per_s": 5.65, "resistivity_times_mean_free_path_1e-16_ohm_m2": 22.2, "lowest_plasma_frequency_eV": 2.77, "highest_plasma_frequency_eV": 4.9, "resistivity_times_mean_free_path_along_best_axis_1e-16_ohm_m2": 14.2, "resistivity_times_mean_free_path_along_worst_axis_1e-16_ohm_m2": 38.0}, "structure": {"cell": {"a": 9.383, "b": 8.276, "c": 5.567}, "sites": [["Ca", "4c", 0, 0.1487, 0.25], ["Pt", "8e", 0.2718, 0, 0], ["Zn", "4c", 0, 0.5361, 0.25], ["Zn", "8g", 0.1844, 0.765, 0.25]], "relaxed_in": "r²SCAN", "starting_structure": "a calculated one from the Alexandria database"}, "ground_state": {"method": "r²SCAN", "program": "dft", "energy_above_hull_meV_per_atom": 57, "magnetic_order": "none"}, "notes_on_the_results": {"notes": ["The plasma frequency is 4.90 eV along b, 3.32 along a and 2.77 along c, with a root mean square of 3.77. On their own k-mesh, these sums have 0.31 states per eV and atom at the Fermi level.", "The resistivity times λ is 14.2 × 10⁻¹⁶ Ω m² along b, 26.0 along a and 38.0 along c, with a harmonic mean of 22.2.", "The remaining notes are on the crystal's structure and ground state.", "The crystal lies 57 meV per atom above another structure of this formula, one built by analogy with a form of CaNi₂Zn₃, in space group P6/mmm."]}, "run_times": {"this_property": ["r²SCAN single point with band energies, 11 runs (12 atoms, 200 k-points): from 10 s (bands at 64 k-points) to 45 s (bands at 971 k-points) on 16 vCPUs, summing to 4.9 min.", "BoltzTraP2, band interpolation and Boltzmann transport, 5 runs (12 atoms, 5 bands): from 3 s (64 irreducible k-points) to 54 s (2,915 irreducible k-points) on 4 vCPUs (AMD EPYC), summing to 80 s.", "Together these used 84 vCPU-minutes."]}}